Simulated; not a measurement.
{"material": "amorphous SiO₂/largely crystalline HfO₂ with an oxide layer of 75% Yb and 25% Mg", "family": "dipole layers between amorphous silica and largely crystalline hafnia", "design": {"dopant": "Mg", "codopant": "Yb", "share": 75}, "added_cations_1e14_per_cm2": {"Mg": 1.81, "Yb": 5.44}, "method": "Learned potentials made this structure. NEP89 quenched the two films, and PET-MAD relaxed them, and then, with every mass set to 25 u, melted the middle of the stack at 5000 K, held it at 3200 K for 4.5 ps, cooled it to 1400 K in 9 ps and then to 100 K, and relaxed it. r²SCAN in VASP at 420 eV (PAW, Γ point, dipole correction) then relaxed it for up to 12 steps, towards 0.12 eV/Å. Atoms tagged 0 stayed where the potentials put them, and those tagged 2 moved as one body. A threshold shift is the vacuum step of a blank, which is the same stack with a layer of HfO₂, less this stack's. The learned potential is poor for open 4f shells, so it melted Lu in place of Yb, and only the DFT relaxation tells the two apart. There Yb is trivalent, with its 4f electrons held in the core, so their levels are left out of the gap. Our DFT code has no PAW file of Eu, Gd or Yb with 4f in the core, so VASP calculated these cells. The undoped ones are our DFT code's.", "check_against_measurements": "This method missed its check: for six elements, differences between mean shifts were 0.32 V off, where 0.25 was allowed and predicting no change gives 0.44. That supports a large change's direction, and not its size. The other quantities are unchecked. No measured shift was compared for Yb.", "limits": "There is no silicon channel, gate metal or fixed charge, and the layer was put at the interface by hand. The potentials have no explicit long-range electrostatics. PET-MAD's energies favour large dipoles more than r²SCAN's do, so it probably exaggerates differences between layers. The slab's free faces can set its gap. The melt's height is fixed by an assumed volume for each oxide, which the added thickness mostly repeats.", "note": "This is one small glass. Its step scatters from glass to glass by 0.6 to 1.2 V, depending on the layer, so only the mean of many is a prediction. A state's shares are of its weight inside VASP's PAW spheres, and another division would give other shares.", "zero_of_the_shifts": "The blank only adds HfO₂ to HfO₂, which should shift nothing, yet its vacuum step lies 0.26 ± 0.05 V from that of the stack with no layer, for an unknown cause. So the zero of these shifts is unsure by about that much, and those from the blank were mostly more negative than the measured ones.", "threshold_shift_of_all_cells_V": {"mean": -0.277, "standard_error": 0.067, "cells": 126, "mean_from_the_stack_with_no_layer": -0.003}, "r2SCAN": {"vacuum_step_hafnia_less_silica_eV": -1.567, "slab_gap_eV": 4.083, "highest_filled_state_shares": {"O": 0.96, "Si": 0.0, "Hf": 0.01, "Yb": 0.03, "Mg": 0.0}, "lowest_empty_state_shares": {"O": 0.15, "Si": 0.0, "Hf": 0.85, "Yb": 0.0, "Mg": 0.0}, "threshold_shift_V": -0.025, "largest_force_left_eV_per_angstrom": 0.885, "dopants": {"Mg": {"effective_coordination_number": 3.91, "oxygen_bond_angstrom": 2.013, "share_of_its_oxygens_on_Si": 1.0, "share_of_its_oxygens_on_Hf": 0.0}, "Yb": {"effective_coordination_number": 5.37, "oxygen_bond_angstrom": 2.206, "share_of_its_oxygens_on_Si": 0.54, "share_of_its_oxygens_on_Hf": 0.54}}, "Si_O_Si_bridges": 40, "oxygens_on_one_Si": 17, "O_O_bonds": 0}, "structure_from_the_learned_potentials": {"cell_angstrom": [10.5, 10.5, 29.0], "elements": "O O O Si O Si O Si O O O Si Si O Si O Si O O Si O O O Si Si O O O Si Si O Si O Si O Si O Si O Si O O Si O Si O O O O Si O O O O O O O O O O Si O Si O Si O O O O O Si O O O O O Hf O Hf Hf Hf Hf O O O O Hf O O Hf O O Hf O O Hf O O Hf O O O Hf O O O O Hf O Hf Hf O O O Hf O Hf O Hf O Hf O O Hf O O O O O O O O O O Hf Hf O Hf O Hf O O Hf O O O Yb O Yb O Yb O Mg O Yb O O Yb O Mg O Yb O", "tags": "0001011001011100000101101101110001101010100110110100101011000011010100011111211122112121222222122211211121212212221112121112222121121121221221121111111111111111111", "positions_angstrom": [[5.747, 2.725, 7.781], [1.735, 3.892, 5.812], [0.318, 4.396, 7.959], [6.118, 3.216, 9.309], [6.294, 5.914, 7.641], [3.508, 4.026, 11.027], [2.202, 4.165, 10.023], [0.259, 4.372, 6.331], [9.318, 0.576, 5.55], [7.143, 9.919, 12.03], [5.131, 6.697, 5.545], [4.135, 1.22, 16.466], [0.848, 4.878, 9.462], [1.77, 0.534, 11.47], [8.843, 1.992, 6.211], [10.344, 5.91, 5.928], [7.461, 5.685, 8.743], [9.013, 8.357, 6.19], [1.593, 8.544, 7.914], [5.878, 9.063, 11.653], [6.5, 4.325, 5.59], [5.584, 8.976, 10.025], [5.346, 0.157, 16.553], [5.953, 2.95, 6.192], [1.514, 8.043, 9.457], [6.076, 7.424, 12.143], [3.918, 0.04, 8.777], [3.84, 1.816, 14.966], [9.575, 4.642, 12.065], [4.239, 8.942, 9.14], [9.634, 3.344, 5.721], [9.035, 6.769, 6.392], [1.346, 0.962, 8.583], [1.932, 8.443, 14.666], [6.386, 4.801, 11.923], [6.416, 5.857, 6.012], [0.527, 8.916, 10.391], [2.049, 9.017, 6.432], [6.695, 2.328, 10.637], [10.226, 0.905, 8.614], [7.131, 6.539, 10.04], [4.352, 7.884, 7.884], [3.193, 3.701, 6.54], [1.116, 6.488, 9.453], [7.086, 6.235, 11.622], [0.735, 9.336, 5.574], [3.04, 8.255, 10.069], [3.711, 5.294, 12.028], [9.304, 1.963, 7.78], [6.916, 3.263, 12.053], [8.743, 6.346, 7.965], [9.842, 10.011, 7.887], [0.086, 4.704, 13.268], [4.4, 3.028, 5.627], [8.617, 6.006, 12.09], [3.531, 5.275, 7.021], [4.769, 3.871, 9.916], [3.528, 2.779, 12.099], [7.236, 1.981, 5.876], [2.794, 10.474, 6.539], [9.833, 9.723, 6.287], [7.792, 6.409, 5.437], [0.388, 10.338, 11.221], [9.806, 10.248, 12.408], [3.943, 6.858, 6.647], [9.854, 0.821, 10.194], [7.516, 4.09, 9.06], [3.054, 7.384, 14.081], [2.828, 7.73, 5.834], [3.059, 2.506, 7.662], [2.815, 0.906, 7.892], [4.463, 9.388, 12.358], [0.172, 0.001, 18.293], [7.645, 7.781, 17.676], [0.49, 2.876, 17.815], [4.25, 2.569, 17.54], [0.386, 5.594, 23.133], [0.35, 5.43, 17.613], [2.003, 9.264, 18.207], [0.538, 1.603, 19.39], [2.137, 8.259, 22.028], [7.385, 5.595, 23.133], [2.237, 4.927, 15.87], [2.1, 5.55, 19.457], [7.387, 6.848, 21.549], [5.803, 8.013, 19.779], [9.136, 8.258, 22.031], [4.0, 5.333, 17.83], [7.384, 4.124, 21.745], [5.633, 3.008, 22.035], [0.385, 9.374, 21.745], [9.134, 4.447, 23.56], [7.387, 0.343, 23.139], [7.384, 1.597, 21.557], [7.676, 10.29, 18.429], [0.386, 0.342, 23.139], [5.64, 9.696, 23.56], [2.136, 4.445, 23.562], [1.982, 4.306, 17.813], [9.091, 5.409, 19.528], [7.388, 9.376, 21.742], [7.193, 2.772, 17.953], [7.417, 6.638, 19.442], [6.148, 2.632, 13.273], [5.63, 1.64, 23.511], [5.597, 5.462, 19.832], [2.134, 6.888, 23.5], [0.289, 6.623, 19.401], [5.635, 6.89, 23.503], [3.884, 5.595, 23.131], [7.089, 6.341, 15.849], [3.882, 4.122, 21.743], [9.134, 9.694, 23.563], [9.137, 1.638, 23.511], [3.894, 6.688, 19.479], [9.11, 7.991, 19.893], [5.848, 9.136, 17.848], [2.133, 1.635, 23.514], [9.215, 9.179, 17.733], [5.633, 4.449, 23.557], [5.594, 4.068, 18.347], [5.381, 0.226, 19.289], [2.972, 0.523, 17.422], [2.133, 3.005, 22.038], [0.385, 6.847, 21.547], [3.886, 6.848, 21.547], [2.138, 9.693, 23.558], [5.419, 5.296, 15.14], [9.138, 6.888, 23.505], [5.52, 2.735, 19.927], [2.079, 8.014, 19.903], [0.385, 1.595, 21.556], [2.24, 2.84, 19.756], [2.192, 0.208, 19.776], [9.134, 3.007, 22.036], [3.761, 1.373, 19.406], [3.882, 1.596, 21.555], [5.638, 8.259, 22.028], [9.148, 9.665, 15.893], [3.888, 0.342, 23.138], [3.89, 9.375, 21.744], [9.123, 2.321, 19.807], [7.186, 1.43, 19.416], [0.386, 4.122, 21.746], [0.381, 7.988, 17.922], [8.805, 5.062, 15.903], [4.459, 3.729, 13.944], [0.466, 7.694, 14.462], [9.037, 4.072, 17.825], [8.555, 3.285, 12.149], [3.244, 0.608, 12.928], [1.979, 9.9, 14.04], [3.921, 7.224, 12.383], [7.043, 5.338, 17.783], [9.218, 8.881, 14.043], [5.628, 7.764, 16.284], [7.952, 7.322, 14.441], [3.821, 6.702, 16.038], [2.303, 8.421, 16.246], [8.315, 0.809, 11.509], [10.183, 4.56, 10.547], [0.23, 5.621, 15.168], [3.895, 8.232, 18.145]]}, "structure_after_r2SCAN": {"cell_angstrom": [10.5, 10.5, 29.0], "elements": "O O O Si O Si O Si O O O Si Si O Si O Si O O Si O O O Si Si O O O Si Si O Si O Si O Si O Si O Si O O Si O Si O O O O Si O O O O O O O O O O Si O Si O Si O O O O O Si O O O O O Hf O Hf Hf Hf Hf O O O O Hf O O Hf O O Hf O O Hf O O Hf O O O Hf O O O O Hf O Hf Hf O O O Hf O Hf O Hf O Hf O O Hf O O O O O O O O O O Hf Hf O Hf O Hf O O Hf O O O Yb O Yb O Yb O Mg O Yb O O Yb O Mg O Yb O", "tags": "0001011001011100000101101101110001101010100110110100101011000011010100011111211122112121222222122211211121212212221112121112222121121121221221121111111111111111111", "positions_angstrom": [[5.747, 2.725, 7.781], [1.735, 3.892, 5.812], [0.318, 4.396, 7.959], [6.123, 3.25, 9.275], [6.294, 5.914, 7.641], [3.546, 4.057, 10.778], [2.288, 4.233, 9.78], [0.259, 4.372, 6.331], [9.318, 0.576, 5.55], [7.262, 9.703, 11.919], [5.131, 6.697, 5.545], [3.95, 1.144, 15.831], [0.845, 4.84, 9.424], [1.702, 0.814, 11.134], [8.843, 1.992, 6.211], [10.344, 5.91, 5.928], [7.461, 5.685, 8.743], [9.013, 8.357, 6.19], [1.593, 8.544, 7.914], [5.893, 8.992, 11.462], [6.5, 4.325, 5.59], [5.696, 9.065, 9.821], [5.187, 0.116, 15.856], [5.953, 2.95, 6.192], [1.491, 8.026, 9.461], [5.771, 7.362, 11.745], [3.918, 0.04, 8.777], [3.505, 1.77, 14.422], [9.601, 4.239, 11.894], [4.272, 8.961, 9.094], [9.634, 3.344, 5.721], [9.035, 6.769, 6.392], [1.346, 0.962, 8.583], [1.739, 8.37, 13.992], [6.422, 4.787, 11.971], [6.416, 5.857, 6.012], [0.576, 8.943, 10.435], [2.049, 9.017, 6.432], [6.523, 2.312, 10.598], [10.226, 0.905, 8.614], [7.301, 6.481, 10.122], [4.352, 7.884, 7.884], [3.193, 3.701, 6.54], [1.014, 6.484, 9.533], [7.195, 6.25, 11.805], [0.735, 9.336, 5.574], [3.075, 8.198, 10.042], [3.623, 5.23, 11.898], [9.304, 1.963, 7.78], [6.788, 3.215, 12.041], [8.743, 6.346, 7.965], [9.842, 10.011, 7.887], [0.167, 4.159, 13.066], [4.4, 3.028, 5.627], [8.8, 5.627, 11.883], [3.531, 5.275, 7.021], [4.836, 4.1, 9.751], [3.596, 2.75, 11.737], [7.236, 1.981, 5.876], [2.794, 10.474, 6.539], [9.833, 9.723, 6.287], [7.792, 6.409, 5.437], [0.401, 10.428, 11.176], [9.825, 10.363, 12.371], [3.943, 6.858, 6.647], [9.776, 0.786, 10.15], [7.516, 4.09, 9.06], [2.873, 7.281, 13.522], [2.828, 7.73, 5.834], [3.059, 2.506, 7.662], [2.815, 0.906, 7.892], [4.534, 9.557, 12.093], [-0.002, -0.128, 17.507], [7.425, 7.658, 17.015], [0.373, 2.762, 17.061], [4.065, 2.503, 16.88], [0.24, 5.492, 22.354], [0.339, 5.287, 16.838], [1.817, 9.164, 17.498], [0.379, 1.483, 18.603], [1.991, 8.156, 21.249], [7.239, 5.493, 22.354], [2.344, 4.709, 15.17], [1.979, 5.423, 18.747], [7.241, 6.745, 20.77], [5.636, 7.909, 19.035], [8.989, 8.156, 21.252], [3.872, 5.26, 17.167], [7.238, 4.021, 20.966], [5.486, 2.905, 21.256], [0.239, 9.271, 20.966], [8.988, 4.345, 22.781], [7.241, 0.24, 22.36], [7.237, 1.494, 20.778], [7.524, 10.196, 17.688], [0.24, 0.239, 22.36], [5.494, 9.593, 22.781], [1.989, 4.343, 22.783], [1.941, 4.143, 17.121], [8.984, 5.312, 18.719], [7.242, 9.274, 20.963], [7.069, 2.692, 17.193], [7.274, 6.508, 18.714], [5.97, 2.605, 13.239], [5.484, 1.537, 22.732], [5.497, 5.357, 19.089], [1.988, 6.785, 22.721], [0.192, 6.471, 18.652], [5.489, 6.788, 22.724], [3.738, 5.492, 22.352], [6.948, 6.319, 15.219], [3.736, 4.019, 20.964], [8.987, 9.591, 22.784], [8.991, 1.535, 22.732], [3.775, 6.592, 18.74], [8.956, 7.889, 19.123], [5.716, 9.09, 17.134], [1.987, 1.533, 22.734], [9.041, 8.998, 17.091], [5.487, 4.347, 22.778], [5.476, 3.993, 17.588], [5.236, 0.144, 18.553], [2.823, 0.414, 16.784], [1.987, 2.902, 21.259], [0.239, 6.744, 20.768], [3.74, 6.745, 20.768], [1.992, 9.59, 22.779], [5.32, 5.261, 14.769], [8.992, 6.786, 22.726], [5.395, 2.648, 19.161], [1.95, 7.896, 19.14], [0.239, 1.492, 20.777], [2.093, 2.727, 18.993], [2.008, 0.106, 19.062], [8.987, 2.904, 21.258], [3.604, 1.256, 18.705], [3.736, 1.494, 20.776], [5.492, 8.156, 21.25], [8.743, 9.145, 15.201], [3.742, 0.24, 22.359], [3.744, 9.272, 20.965], [8.98, 2.203, 19.038], [7.049, 1.357, 18.647], [0.239, 4.019, 20.966], [0.218, 7.847, 17.208], [8.752, 5.253, 15.23], [4.134, 3.809, 13.657], [0.294, 7.589, 13.755], [8.926, 4.005, 17.01], [8.45, 2.974, 12.054], [3.23, 0.671, 12.496], [1.887, 9.785, 13.328], [3.811, 7.189, 11.864], [6.944, 5.236, 17.044], [8.946, 8.637, 13.254], [5.543, 7.823, 15.486], [7.524, 6.956, 13.359], [3.723, 6.746, 15.433], [2.073, 8.37, 15.589], [8.304, 0.851, 11.489], [10.289, 4.147, 10.425], [0.301, 5.55, 14.57], [3.762, 8.106, 17.37]]}, "run_times": ["melt and quench of 2 cells with the learned potential PET-MAD, 64 runs (163 atoms): 2,110 to 5,695 s each on 4 vCPUs (AMD EPYC, Intel Xeon).", "r²SCAN relaxation in VASP, 128 runs (163 atoms): 940 to 15,876 s each on 16 vCPUs (AMD EPYC, Intel Xeon).", "HSE06 single point in VASP, 4 runs (163 atoms): 1,570 to 2,206 s each on 16 vCPUs (AMD EPYC)."]}